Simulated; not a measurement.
{"property": "XPS core-level shifts at a defect", "host": "α-quartz SiO₂", "formula": "SiO2", "space_group": "P3_221", "defect": "Hf on a site of Si next to an interstitial K", "symbol": "Hf_Si–K_i(+1)", "charge": 1, "series": ["Core-level shifts of K in α-quartz SiO₂", "Core-level shifts of Hf in α-quartz SiO₂", "Core-level shifts of the host's atoms around a guest on a site of Si next to an interstitial K in α-quartz SiO₂"], "method": "Every value is calculated by DFT, and not measured, in the plane-wave PAW program VASP 6.6.1. The cell has 144 sites, on a lattice from r²SCAN in our DFT code, with one mean-value k-point, a cutoff of 410 eV and the PAW files Hf_sv_GW, K_sv, O and Si_GW. The start is the lowest state of this charge in an earlier search of many sites, shapes and spins, in r²SCAN and HSE06. Its relaxation is in the meta-GGA r²SCAN, as a closed shell. That state's bonds, charges and core levels are used to choose at most three atoms, within 5.5 Å of the defect. On that structure, r²SCAN, the screened hybrid HSE06 and the GGA PBEsol give each one's binding energy as the difference of two total energies (ΔSCF), without and with a whole core hole. Its electron leaves the cell, the valence electrons relax, and the atoms and the other core electrons are held. The hole has no spin, and there is no spin–orbit coupling. Such an energy holds a constant of the PAW file, so only its shift is given, from a reference in the same supercell. Our own code aligns each cell with the perfect one by its far atoms' core levels, and takes out the potential of a charged defect's images, as Kumagai and Oba's point charges (Phys. Rev. B 89, 195205) in the crystal's calculated static permittivity. Bader charges are from critic2, with the smooth valence density summed in the whole density's basins, so they can differ from all-electron ones. The warm-ups start from neutral atoms' density, which in a charged cell draws a harmless warning from VASP's mixer (BRMIX).", "definitions": "A positive shift is to a higher binding energy. It's that between two peaks of one sample, with one Fermi level, in the limit of few defects. A defect that moves the Fermi level also moves all the peaks together, which isn't counted. A charged defect's own potential is counted, with no screening by free carriers or by a nearby defect of the other sign. The initial-state part is from the Kohn–Sham core level in the ground state, and the screening part is the rest, which is negative where the electrons screen the hole better than at the reference. The final state is the one that an SCF with a closed shell reached, and there are no satellites, widths or intensities. Few atoms lie beside a dilute defect, so a shift doesn't show that its peak could be seen. A small v is a vacancy.", "lab_check": "This method missed its lab check, whose mark was a mean miss of 25%. On 36 shifts of a host's atom with one or two known bonds changed, r²SCAN's mean miss was 0.63 eV, or 56% of the measured shifts' mean size (59% in HSE06 and 52% in PBEsol). Of the 34 that were measured at 0.3 eV or more, it gave 33 the right sign and 1 almost no shift, but it gave the smaller shift of Si–H in silicon the wrong sign. All are lines of O, C, Si, Ge or As, so no metal's line was checked, and none was measured at a lone defect in a bulk crystal. They are of the same bond at a surface, at an interface or in a film, where its strain, screening and charge differ. Our shift was too large in 13 of the 14 where our defect was charged (mostly O–H), and too small in 15 of the 22 where it was neutral. On 6 shifts between two forms of a guest, mostly in heavily doped or implanted samples, r²SCAN's mean miss was 2.55 eV (89%), with every sign right. Most of that miss is from two shifts in SiO₂ between forms of opposite charge, which it made about 2.5 times too large.", "known_error": "In our tests in r²SCAN, a cell about twice as large moved 35 shifts at 16 charged defects by a mean 0.02 eV (1.5% of their mean size) and at most 0.08, and 12 shifts at 6 neutral ones by a mean 0.04 eV (6%) and at most 0.15, at a deep defect in silicon. A cutoff of 600 eV with harder PAW files for the light elements moved 20 shifts by a mean 0.01 eV (0.7%). Like atoms' core levels in the perfect cells differ by up to 0.04 eV, and mostly by under 0.01, so a shift of under 0.1 eV means little. Searching 61 defects again, with three times the random moves, found a lower state at 7 of their 183 stable charges (4%).", "notes": ["In our tests on a few gas molecules, this PAW file for Hf, with its frozen core, made Hf 4f shifts from the HfO₂ molecule's line about 0.3 eV (19%) larger than all-electron ΔSCF's in PySCF."], "lines": [{"line": "K 2p", "atom": "K1", "which": "the defect's own K", "neighbours_in_r²SCAN": "8 O at 2.42 to 2.98 Å and 3 Si at 2.96 to 3.09 Å", "Bader_charge_in_r²SCAN_e": 0.84, "against": "the line of K_i(+1) in the same crystal", "shift_eV": {"r²SCAN": -0.11, "HSE06": -0.12, "PBEsol": -0.11}, "agreement_between_methods": "The three methods agree on the sign. They span 0.01 eV, or 9% of their mean size.", "parts_in_r²SCAN_eV": {"initial_state": -0.1, "screening": -0.01}, "alignment_and_images_included_in_r²SCAN_eV": 0.02, "reference_sites_in_r²SCAN": [{"neighbours": "8 O at 2.41 to 3.06 Å and 4 Si at 2.96 to 3.08 Å", "Bader_charge_e": 0.84}]}, {"line": "Hf 4f", "atom": "Hf2", "which": "the defect's own Hf", "neighbours_in_r²SCAN": "4 O at 1.91 to 1.97 Å", "Bader_charge_in_r²SCAN_e": 2.6, "against": "the line of Hf_Si(0) in the same crystal", "shift_eV": {"r²SCAN": 0.85, "HSE06": 0.86, "PBEsol": 0.84}, "agreement_between_methods": "The three methods agree on the sign. They span 0.02 eV, or 2% of their mean size.", "parts_in_r²SCAN_eV": {"initial_state": 0.86, "screening": -0.01}, "alignment_and_images_included_in_r²SCAN_eV": 0.77, "reference_sites_in_r²SCAN": [{"neighbours": "4 O at 1.92 to 1.93 Å", "Bader_charge_e": 2.58}]}, {"line": "O 1s", "atom": "O6", "which": "the O whose bonds the defect changes most, or one of several such, which is on or near a site of its own, 2.0 Å from the nearest part of the defect", "neighbours_in_r²SCAN": "1 Si at 1.62 Å, 1 Hf at 1.97 Å and 1 K at 2.58 Å", "Bader_charge_in_r²SCAN_e": -1.48, "against": "the line of O in the perfect crystal", "shift_eV": {"r²SCAN": 0.07, "HSE06": 0.1, "PBEsol": 0.1}, "agreement_between_methods": "The three methods agree that it's within 0.1 eV of zero. They span 0.03 eV.", "parts_in_r²SCAN_eV": {"initial_state": 0.64, "screening": -0.57}, "alignment_and_images_included_in_r²SCAN_eV": 0.84, "reference_sites_in_r²SCAN": [{"neighbours": "2 Si at 1.61 to 1.62 Å", "Bader_charge_e": -1.62}]}], "structure_in_r²SCAN": {"shape": "One K lies between the sites, with 8 O at 2.42 to 2.98 Å and 3 Si at 2.96 to 3.09 Å. One Hf lies 0.34 Å from a 4-fold site of Si, with 4 O at 1.91 to 1.97 Å. Those two atoms are 4.16 Å apart.", "largest_force_eV_per_Å": 0.02, "triplet_above_the_closed_shell_at_this_structure_and_k_point_eV": 6.8, "nearest_and_most_shifted_atoms": {"columns": "atom, x, y and z (Å from the defect's middle), Bader charge (e), and initial-state shift (eV; Hf 4f, K 2p, O 1s and Si 2p) from its own site in the perfect crystal, or for one of the defect's own atoms from its reference", "rows": ["K1 -0.783 1.476 -1.236 +0.84 -0.10", "Hf2 0.783 -1.475 1.236 +2.60 +0.86", "O3 0.173 -3.050 2.130 -1.43 +0.29", "O4 0.850 -0.119 2.586 -1.43 +0.35", "O5 2.629 -1.640 0.731 -1.43 +0.31", "O6 -0.478 -0.840 -0.142 -1.48 +0.64", "O7 1.464 2.374 -1.333 -1.62 +1.10", "O8 -2.708 -0.028 -1.259 -1.63 +0.99", "O9 -2.389 1.672 -3.246 -1.62 +1.14", "O10 -0.031 2.959 0.769 -1.62 +1.14", "O11 1.118 0.085 -2.640 -1.62 +1.06", "O12 -2.495 3.425 0.129 -1.62 +0.93", "Si13 -3.507 0.956 -2.280 +3.23 +1.01", "O14 -1.473 4.022 -2.618 -1.62 +0.92", "Si15 1.123 3.542 -0.239 +3.23 +1.07", "Si16 -1.975 -1.294 -0.571 +3.22 +0.62", "Si17 -1.536 3.067 1.395 +3.22 +0.97"]}, "references": {"Hf_Si(0)": "One Hf lies on a 4-fold site of Si, with 4 O at 1.92 to 1.93 Å.", "K_i(+1)": "One K lies between the sites, with 8 O at 2.41 to 3.06 Å and 4 Si at 2.96 to 3.08 Å."}, "primitive_cell_Å": ["4.9192 0.0000 0.0000", "-2.4596 4.2602 0.0000", "0.0000 0.0000 5.4160"], "supercell_matrix": [[-2, 1, 0], [-2, -3, 0], [2, 1, 2]], "nearest_image_Å": 13}, "run_times": ["r²SCAN relaxation in VASP, with core levels and a triplet's single point, 2 runs (145 atoms): 677 to 683 s each on 16 vCPUs (AMD EPYC, Intel Xeon).", "r²SCAN relaxation of the perfect cell in VASP, with core levels and Bader charges (144 atoms): 271 s on 16 vCPUs (Intel Xeon).", "r²SCAN relaxation in VASP, with core levels, a triplet's single point and Bader charges (144 atoms): 820 s on 16 vCPUs (AMD EPYC).", "r²SCAN single point in VASP, and its Bader charges in critic2, 4 runs (144 to 145 atoms): 175 to 1,829 s each on 16 vCPUs (AMD EPYC).", "r²SCAN single points without a core hole and with each, in VASP, from a semilocal warm-up, 4 runs (144 to 145 atoms): 248 to 1,441 s each on 16 vCPUs (AMD EPYC, Intel Xeon).", "HSE06 single point without a core hole, in VASP, from a semilocal warm-up, 4 runs (144 to 145 atoms): 533 to 682 s each on 16 vCPUs (AMD EPYC, Intel Xeon).", "HSE06 single point with a core hole, in VASP, from a semilocal warm-up, 6 runs (144 to 145 atoms): 676 to 1,044 s each on 16 vCPUs (AMD EPYC, Intel Xeon).", "PBEsol single points without a core hole and with each, in VASP, from a semilocal warm-up, 4 runs (144 to 145 atoms): 157 to 620 s each on 16 vCPUs (AMD EPYC).", "PBEsol single point without a core hole, in VASP, from a semilocal warm-up (144 atoms): 74 s on 16 vCPUs (Intel Xeon)."]}